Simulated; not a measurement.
{"material": "In(101) on KCl(110) (rock salt structure)", "family": "metal films on oxides and halides", "design": {"metal": "In(101)", "substrate": "KCl(110)"}, "interface": "In(101) on KCl(110) (rock salt structure)", "metal_structure": "body-centred tetragonal", "model": "A clean film on a clean face, at 0 K. It is strained to a common cell with at least six of its atoms to a layer, and never to a smaller one or a multiple of that, even where the two lattices match, so it usually meets the face at many different sites. The work of adhesion is the work to part them, or twice the metal's surface energy if that is less. The contact angle follows from it by the Young–Dupré equation.", "method": "r²SCAN+rVV10 with PAW, in the DFT code. The learned potential PET-MAD searched for the face's reconstruction and the film's placing, and DFT relaxed the lowest that it found, with the ceramic's lower half held and the film's outer layers rigid. There is no dipole correction. Each material's crystal, the ceramic's surface energy and the metal's were calculated once beforehand, and aren't among this design's timed runs. The crystals are from the DFT code, and a surface energy whose method isn't given above is from the DFT code.", "check_against_measurements": {"summary": "The work of adhesion was compared with published wetting, mostly read at second hand (Harding 1970, Ogino 1973, Li 1992, Gladkikh 2015, and others). Nearly all is of liquid drops, whose works were divided by 0.78, the median ratio of the liquids' measured tensions to the calculated surface energies. On 46 pairs, changes were 0.73 J/m² off, against 0.84 for predicting none, but changes of substrate alone were no better than predicting none, and Fe, Co and Ni on silica came out about 1 J/m² too low. So the least change is supported only for a change of metal. A single contact angle, fitted to all pairs, does better, at 0.60. Pairs that reacted in the laboratory were left out, though some are allowed here, such as Ti on MgO. The angle was not scored, and the height and the barrier are unchecked. Three pairs that were found later, on Y₂O₃ and BaTiO₃, were missed by 0.4 to 0.6 J/m², and leave those figures nearly as they are. Only 16 of the listed crystals were compared, so the rest are unchecked, as are films of Sb, Bi and compounds.", "properties": {"work of adhesion": {"bar": "missed, with an error in a change of 0.73 J/m² where at most 0.45 was allowed, and 73% of signs right where 80% were needed", "least_change_taken_as_resolved": "0.8 J/m²"}}, "failed": {"a work of adhesion's change between two substrates": "an error in a change of 0.68 J/m², against a bar of 0.45 and 0.60 for predicting no change"}}, "work_of_adhesion_J_per_m2": 0.31, "work_to_part_J_per_m2": 0.31, "work_to_part_before_sides_relax_J_per_m2": 0.35, "work_to_part_by_PET_MAD_J_per_m2": 0.15, "given_back_as_sides_relax_J_per_m2": {"film": 0.03, "ceramic": 0.0}, "contact_angle_degrees": 113, "metal_surface_energy_J_per_m2": 0.52, "ceramic_surface_energy_mean_of_both_faces_J_per_m2": 0.36, "first_layer_above_highest_ceramic_atom_angstrom": 3.18, "first_layer_to_nearest_ceramic_atom": {"In–K": {"least_angstrom": 3.55, "mean_angstrom": 3.9, "film_atoms": 12, "film_atoms_near_the_least": 4, "near_means_within_angstrom": 0.35}, "In–Cl": {"least_angstrom": 2.98, "mean_angstrom": 3.87, "film_atoms": 12, "film_atoms_near_the_least": 4, "near_means_within_angstrom": 0.35}}, "in_the_top_angstrom_of_a_cell_of_the_bare_face": "1 Cl and 1 K", "area_angstrom2": 110.0, "film_principal_strains": [-0.0011, -0.0343], "angle_as_laid_between_film_shortest_in_plane_bond_and_face_shortest_repeat_degrees": 90.0, "k_mesh": [4, 2, 1], "electron_barrier_with_HSE06_edges_eV": 2.43, "ceramic_HSE06_gap_on_its_mesh_eV": 6.6, "barrier_range_over_the_middle_atoms_eV": 0.32, "barrier_definition": "The bulk's HSE06 conduction edge, lined up on the electrostatic potential at the slab's middle atoms, less the slab's r²SCAN+rVV10 Fermi level. The range is the span of those atoms' line-ups. That span is between single sites of a thin, relaxed slab, and isn't the mean's error. In 173 test designs the innermost atoms alone moved the mean by at most about 0.25 eV.", "structure_relaxed_by_PET_MAD": {"cell_angstrom": [[0.0, 6.235, 0.0], [-17.636, 0.0, 0.0], [0.0, 0.0, 29.112]], "elements": ["K", "K", "K", "K", "Cl", "Cl", "Cl", "Cl", "K", "K", "K", "K", "Cl", "Cl", "Cl", "Cl", "K", "K", "K", "K", "Cl", "Cl", "Cl", "Cl", "K", "K", "K", "K", "Cl", "Cl", "Cl", "Cl", "In", "In", "In", "In", "In", "In", "In", "In", "In", "In", "In", "In", "In", "In", "In", "In", "In", "In", "In", "In", "In", "In", "In", "In", "In", "In", "In", "In", "In", "In", "In", "In", "In", "In", "In", "In", "In", "In", "In", "In", "In", "In", "In", "In", "In", "In", "In", "In"], "positions_angstrom": [[-11.024, 3.114, 5.544], [-6.615, 3.114, 5.544], [-2.206, 3.114, 5.544], [-15.433, 3.114, 5.544], [-11.02, 6.231, 5.5], [-6.611, 6.231, 5.5], [-2.202, 6.231, 5.5], [-15.429, 6.231, 5.5], [-13.227, 0.0, 7.645], [-8.818, 0.0, 7.645], [-4.409, 0.0, 7.645], [0.0, 0.0, 7.645], [-13.227, 3.118, 7.645], [-8.818, 3.118, 7.645], [-4.409, 3.118, 7.645], [0.0, 3.118, 7.645], [-11.024, 2.99, 9.943], [-6.62, 3.12, 9.887], [-2.207, 3.23, 9.938], [-15.422, 3.101, 9.885], [-11.026, -0.127, 9.937], [-6.612, 0.004, 9.928], [-2.207, 0.112, 9.944], [-15.434, -0.016, 9.928], [-13.228, 6.026, 12.068], [-8.82, 6.059, 12.055], [-4.412, 6.424, 12.072], [-17.63, 6.394, 12.059], [-13.282, 2.898, 12.102], [-8.767, 2.932, 12.107], [-4.471, 3.315, 12.1], [0.061, 3.285, 12.106], [-14.131, 5.417, 15.597], [-14.002, 8.573, 15.061], [-17.004, 6.783, 15.62], [-19.926, 5.218, 15.443], [-17.029, 3.628, 15.015], [-19.941, 8.324, 15.415], [-22.944, 6.859, 15.598], [-25.811, 5.495, 15.614], [-22.802, 3.708, 15.006], [-25.831, 8.659, 15.068], [-28.74, 7.058, 15.443], [-28.759, 3.954, 15.371], [-15.226, 3.794, 18.174], [-15.18, 6.95, 18.221], [-18.158, 5.293, 18.216], [-21.12, 3.754, 18.155], [-18.139, 8.46, 18.19], [-21.051, 6.878, 18.201], [-24.0, 5.326, 18.225], [-26.961, 3.818, 18.185], [-24.043, 8.483, 18.169], [-26.977, 6.985, 18.212], [-29.862, 5.405, 18.197], [-29.934, 8.531, 18.149], [-13.402, 3.803, 20.912], [-13.402, 6.921, 20.912], [-16.341, 5.362, 20.912], [-19.281, 3.803, 20.912], [-16.341, 8.479, 20.912], [-19.281, 6.921, 20.912], [-22.22, 5.362, 20.912], [-25.159, 3.803, 20.912], [-22.22, 8.479, 20.912], [-25.159, 6.921, 20.912], [-28.098, 5.362, 20.912], [-28.098, 8.479, 20.912], [-14.572, 5.362, 23.612], [-14.572, 8.479, 23.612], [-17.511, 6.921, 23.612], [-20.451, 5.362, 23.612], [-17.511, 3.803, 23.612], [-20.451, 8.479, 23.612], [-23.39, 6.921, 23.612], [-26.329, 5.362, 23.612], [-23.39, 3.803, 23.612], [-26.329, 8.479, 23.612], [-29.269, 6.921, 23.612], [-29.269, 3.803, 23.612]]}, "structure_relaxed_by_DFT": {"cell_angstrom": [[0.0, 6.235, 0.0], [-17.636, 0.0, 0.0], [0.0, 0.0, 29.112]], "elements": ["K", "K", "K", "K", "Cl", "Cl", "Cl", "Cl", "K", "K", "K", "K", "Cl", "Cl", "Cl", "Cl", "K", "K", "K", "K", "Cl", "Cl", "Cl", "Cl", "K", "K", "K", "K", "Cl", "Cl", "Cl", "Cl", "In", "In", "In", "In", "In", "In", "In", "In", "In", "In", "In", "In", "In", "In", "In", "In", "In", "In", "In", "In", "In", "In", "In", "In", "In", "In", "In", "In", "In", "In", "In", "In", "In", "In", "In", "In", "In", "In", "In", "In", "In", "In", "In", "In", "In", "In", "In", "In"], "positions_angstrom": [[-11.024, 3.114, 5.544], [-6.615, 3.114, 5.544], [-2.206, 3.114, 5.544], [-15.433, 3.114, 5.544], [-11.02, 6.231, 5.5], [-6.611, 6.231, 5.5], [-2.202, 6.231, 5.5], [-15.429, 6.231, 5.5], [-13.227, 0.0, 7.645], [-8.818, 0.0, 7.645], [-4.409, 0.0, 7.645], [0.0, 0.0, 7.645], [-13.227, 3.118, 7.645], [-8.818, 3.118, 7.645], [-4.409, 3.118, 7.645], [0.0, 3.118, 7.645], [-11.026, 3.027, 9.902], [-6.616, 3.123, 9.865], [-2.208, 3.19, 9.902], [-15.432, 3.095, 9.866], [-11.015, -0.09, 9.903], [-6.607, 0.006, 9.912], [-2.198, 0.072, 9.906], [-15.427, -0.023, 9.911], [-13.201, 6.078, 12.03], [-8.821, 6.122, 12.025], [-4.383, 6.362, 12.036], [-17.637, 6.318, 12.027], [-13.269, 2.955, 12.011], [-8.787, 2.999, 12.022], [-4.454, 3.249, 12.012], [0.031, 3.206, 12.024], [-14.239, 5.557, 15.446], [-14.09, 8.708, 14.899], [-17.166, 6.679, 15.526], [-19.998, 5.018, 15.275], [-17.11, 3.506, 14.945], [-20.082, 8.147, 15.237], [-23.062, 6.816, 15.453], [-25.979, 5.684, 15.524], [-22.909, 3.668, 14.885], [-25.921, 8.864, 14.943], [-28.804, 7.349, 15.263], [-28.896, 4.22, 15.227], [-15.527, 3.751, 17.941], [-15.426, 6.905, 18.066], [-18.44, 5.257, 18.027], [-21.445, 3.781, 17.925], [-18.421, 8.44, 17.98], [-21.28, 6.914, 18.016], [-24.24, 5.395, 18.062], [-27.236, 3.869, 17.972], [-24.358, 8.549, 17.944], [-27.272, 7.048, 18.026], [-30.106, 5.367, 18.019], [-30.259, 8.501, 17.924], [-13.238, 3.81, 20.713], [-13.238, 6.928, 20.713], [-16.178, 5.369, 20.713], [-19.117, 3.81, 20.713], [-16.178, 8.487, 20.713], [-19.117, 6.928, 20.713], [-22.056, 5.369, 20.713], [-24.996, 3.81, 20.713], [-22.056, 8.487, 20.713], [-24.996, 6.928, 20.713], [-27.935, 5.369, 20.713], [-27.935, 8.487, 20.713], [-14.408, 5.369, 23.412], [-14.408, 8.487, 23.412], [-17.348, 6.928, 23.412], [-20.287, 5.369, 23.412], [-17.348, 3.81, 23.412], [-20.287, 8.487, 23.412], [-23.226, 6.928, 23.412], [-26.166, 5.369, 23.412], [-23.226, 3.81, 23.412], [-26.166, 8.487, 23.412], [-29.105, 6.928, 23.412], [-29.105, 3.81, 23.412]]}, "run_times": ["search of a film's placings with PET-MAD (80 atoms): 44 s on 16 vCPUs (AMD EPYC).", "r²SCAN+rVV10 relaxation of a slab, 5 runs (32 to 80 atoms): 31 to 274 s each on 16 vCPUs (AMD EPYC, Intel Xeon).", "r²SCAN+rVV10 relaxation of a joined cell (80 atoms): 87 s on 16 vCPUs (AMD EPYC).", "r²SCAN+rVV10 relaxation of a bare slab, 2 runs (32 atoms): 26 to 30 s each on 16 vCPUs (AMD EPYC).", "r²SCAN+rVV10 relaxation of a bare film in the DFT code, 2 runs (48 atoms): 57 to 194 s each on 16 vCPUs (AMD EPYC, Intel Xeon).", "r²SCAN+rVV10 single point of a crystal (2 atoms): 8 s on 16 vCPUs (Intel Xeon).", "HSE06 single point of a crystal (2 atoms): 11 s on 16 vCPUs (Intel Xeon).", "r²SCAN+rVV10 single point of a joined cell (80 atoms): 25 s on 16 vCPUs (AMD EPYC)."]}